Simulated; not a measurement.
{"formula": "HgIn4Te3", "space_group": "P2/c", "property": "orbital make-up of the electronic states", "method": {"name": "r²SCAN+rVV10, with Löwdin's projections of the states", "program": "our DFT code", "known_error": "In our tests on 61 crystals, our DFT code and VASP agreed within 0.05 eV on a centre and 1 point on a share nine times in ten, but another choice of orbitals often changes a share by 10 to 60% of itself, and typically moves a centre by 0.1 eV, or by 0.3 for an early metal's d and 0.7 for a metal's p."}, "notes": ["Our DFT code projects the states on free atoms' orbitals, made orthogonal by Löwdin's method, and our own script averages over energy, so counts and shares are approximate.", "A shell's centre is the mean energy of the middle 80% of its filled states, over all its element's atoms, and its marks are the means around their 10% and 90% points. Its count includes its share of the bonds, so a formally empty shell has one too.", "Energies are from the Fermi level, and states are counted down to −17 eV. A shell may have gaps between its marks, so its centre is a mean and needn't be a level. Weight in a distant band can pull a mark far out, and the centre too.", "Densities of states are of both spins, and are converged to about 5%, except beside narrow peaks and in dips. Those at the Fermi level are averaged over about 0.1 eV, so beside a steep edge they take in its tail.", "The rest of the states lies in shells that aren't named, such as most elements' outer s, or in no orbital, as between the atoms. Most metals' empty p shells aren't projected on, so their neighbours' counts and shares take in part of that weight.", "These states are calculated without spin–orbit coupling, which would split Hg 5d, In 5p and Te 5p."], "values": {"filled_shells": {"Hg 5d": {"electrons_per_atom": 9.9, "centre_eV": -7.62, "lower_mark_eV": -7.9, "upper_mark_eV": -7.3}, "In 5s": {"electrons_per_atom": 1.6, "centre_eV": -4.63, "lower_mark_eV": -8.3, "upper_mark_eV": -0.8}, "In 5p": {"electrons_per_atom": 1.6, "centre_eV": null, "lower_mark_eV": null, "upper_mark_eV": -0.9}, "Te 5s": {"electrons_per_atom": 1.7, "centre_eV": -11.52, "lower_mark_eV": -12.4, "upper_mark_eV": -7.4}, "Te 5p": {"electrons_per_atom": 4.2, "centre_eV": -3.18, "lower_mark_eV": -6.0, "upper_mark_eV": -1.1}}, "states_at_the_fermi_level_per_eV_per_atom": 0.31, "mean_states_per_eV_per_atom_in_ranges_from_the_fermi_level": {"−1.5 to 0 eV": 0.37, "−0.3 to 0 eV": 0.31, "0 to 0.3 eV": 0.34, "0 to 1.5 eV": 0.36}, "shares_at_the_fermi_level_percent": {"In 5p": 32, "Te 5p": 31, "In 5s": 28, "Te 5s": 2, "the rest": 6}, "states_at_the_fermi_level_per_eV_per_atom_of_its_element": {"Hg 5d": 0.011, "In 5s": 0.17, "In 5p": 0.2, "Te 5s": 0.02, "Te 5p": 0.25}}, "structure": {"cell": {"a": 7.596, "b": 8.728, "c": 7.469, "beta": 109.14}, "sites": [["Hg", "2e", 0, 0.1294, 0.25], ["In", "4g", 0.2427, 0.1171, 0.9996], ["In", "4g", 0.2439, 0.3726, 0.4943], ["Te", "2e", 0, 0.6278, 0.25], ["Te", "2f", 0.5, 0.374, 0.25], ["Te", "2f", 0.5, 0.8676, 0.25]], "relaxed_in": "r²SCAN+rVV10", "starting_structure": "a calculated one from the Alexandria database"}, "ground_state": {"method": "r²SCAN+rVV10", "program": "our DFT code", "energy_above_hull_meV_per_atom": 42, "magnetic_order": "none"}, "notes_on_the_results": {"notes": ["Part of In 5p lies far down, among the s bands, which pull its lower mark down to −11.6 eV, and can pull its centre too, which comes out at −4.31 eV, so neither is given as a value.", "Within 1.5 eV of the Fermi level the density of states, per eV and atom and averaged over about 0.1 eV, is highest (0.53) at the lower end of that range. Within 1.5 eV of the Fermi level it is lowest (0.29) at −0.05 eV."]}, "run_times": {"this_property": ["Our DFT code, r²SCAN+rVV10 single point with density of states (16 atoms, 100 k-points, 720-point k-mesh for the density of states): 90 s on 16 vCPUs (AMD EPYC)."]}}